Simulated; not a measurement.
{"series": "Scattering at Rh(110), with about 8 annealed adsorbed atoms on each nm²", "what_changes": "the element", "about": "These values are gathered from the members' own records, and the series may have further members that aren't given here. A pair of members is compared in the methods that have both. The methods disagree on it if two put it in opposite orders, each by more than any stated margin, and it's otherwise too close to tell if one is within that margin. Signs are counted likewise. A percentage is null where the mean size is within the margin. Agreement between methods doesn't show that they're right.", "quantities": [{"quantity": "drift_lost", "methods_and_checks": ["Plane-wave PAW DFT in the DFT code gave the probabilities with which the face reflects each Bloch state at the Fermi level of a half-infinite crystal into each other one. Boltzmann's equation then gave what that costs a current along the face, with the crystal's own band velocities and one mean free path for all states. Nothing is fitted. Structures were relaxed in r²SCAN (with rVV10 under a sheet), in cells about 1 nm wide, but for steps and ordered layers. A learned potential first relaxed any defects and roughness, and annealed or melted any cover that was laid at random, which may have ordered. All methods share those structures. Faces and their endings were chosen by their geometry, and not by their energies. drift_lost is 0 for a face that keeps every electron's velocity along it, and 1 for a diffuse one, and it passes 1 where electrons are turned back. One minus it is the specularity that gives a thick film the same resistivity under Fuchs' boundary condition on this crystal's own Fermi surface. That isn't the one that the free-electron formula would fit, nor the share that keeps its wavevector. The added resistivity times the thickness is for one such face on a film that is much thicker than the mean free path, and doesn't depend on that path. Both are means over the current's directions in the face, unless one is named. A point defect's cross-section is the rise in drift_lost over the flat bare face's, times the area for each defect. The atoms are frozen. Left out are roughness on scales beyond the cell, any conduction by surface states or by a covering layer itself, collisions while an electron lingers at the face, and a thin film's own quantised bands. This method missed its lab check. The main method differed from 14 measured rises in resistivity of thin single-crystal films, of 6 elemental metals, by a factor of 1.8 on average (all too low), with a guessed roughness or cover and the other face diffuse. In the one magnet it was over fourfold too low. It differed from 12 measured effects of covering or roughening a face by a factor of 2.0 on average, and on differences between one metal's covers did hardly better than predicting none. Nearly all of those measurements are from one laboratory. No compound has a firm check. Earlier calculations of scattering at faces missed too. For adsorbates in eight small cells, a cutoff of 570 eV, a thicker slab and a denser self-consistent mesh each moved drift_lost by at most 1.5%, four times the summed k-points by at most 3% (but one bare face's by 7%), and a deeper and finer relaxation by at most 6%. Cells 1.5 times as wide moved it by at most 3% for four rough faces and by +13% for an oxidised one, and raised four lone adsorbates' cross-sections by 0 to 23%. A smearing of 0.2 eV can itself change a face's reflections. Quantum wave packets, in tight-binding models fitted to DFT, were run on wide unrelaxed films 4 to 10 nm thick, with a lifetime of 15 fs. Their rise over the bulk's resistivity was the following multiple of this model's for the same finite film: 1.07 to 1.4 for rough Cu(111) and Cu(100), 1.4 to 1.6 for rough Rh(111), 1.6 to 2.4 for rough Mo(100), 0.8 to 0.9 for flat Cu(111), 1.2 to 1.3 for flat Rh(111), and 1.6 to 1.9 for flat Mo(100). On flat Cu(100) they gave a rise of 2 to 4%, where this model gives under 0.5%."], "members": [{"member": "flat and bare", "r²SCAN": 0.507, "PBEsol": 0.481, "LAK": 0.523}, {"member": "about 8 O atoms on each nm², laid at random and annealed", "note": "Its two samples' drift_lost differs by 0.08.", "r²SCAN": 0.893, "PBEsol": 0.882, "LAK": 0.905}], "agreement": {"margin": 0.02, "all methods": {"on_each_member's_sign": {"agree": 2, "disagree": 0}, "on_each_pair's_order": {"agree": 1, "disagree": 0}}, "PBEsol against r²SCAN": {"on_each_member's_sign": {"agree": 2, "disagree": 0}, "on_each_pair's_order": {"agree": 1, "disagree": 0}, "mean_difference": -0.0185, "mean_absolute_difference_as_percent_of_the_mean_size": 2.6, "mean_absolute_difference_in_changes_between_members_as_percent_of_their_mean_size": 3.9}, "LAK against r²SCAN": {"on_each_member's_sign": {"agree": 2, "disagree": 0}, "on_each_pair's_order": {"agree": 1, "disagree": 0}, "mean_difference": 0.014, "mean_absolute_difference_as_percent_of_the_mean_size": 2.0, "mean_absolute_difference_in_changes_between_members_as_percent_of_their_mean_size": 1.0}}}]}